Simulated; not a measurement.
{"formula": "Y2MnFeCl2", "space_group": "P3m1", "property": "plasma frequency and Fermi velocity", "method": {"name": "r²SCAN+rVV10", "program": "The DFT code and BoltzTraP2 26.3.1", "known_error": "In our tests on 28 metals, its plasma frequencies missed the measured ones by 13% in the median and were mostly too high, most of all in the magnets Fe and FeSn, at 1.7 and 2.6 times the measured."}, "notes": ["BoltzTraP2 interpolated the bands from 449 irreducible k-points. The sums over the Fermi surface are at 300 K, without spin–orbit coupling. The plasma frequency is Drude's, unscreened. All electrons are taken to have one mean free path λ, which isn't calculated. Correlations that make electrons heavier are left out.", "These are the figures of the magnetic order that is given, and can change much with that order.", "The remaining notes are on the crystal's structure and ground state.", "Without a U, r²SCAN+rVV10 can turn an insulating oxide or halide with moments into a metal.", "r²SCAN+rVV10 can give a metal moments that are too large, or that the real one lacks, and can choose the wrong order."], "caution": "Some of these results are doubtful; see the notes after them.", "structure": {"cell": {"a": 3.829, "c": 10.565}, "sites": [["Y", "1a", 0, 0, 0], ["Y", "1a", 0, 0, 0.3995], ["Mn", "1b", "1/3", "2/3", 0.1899], ["Fe", "1c", "2/3", "1/3", 0.2148], ["Cl", "1b", "1/3", "2/3", 0.5609], ["Cl", "1c", "2/3", "1/3", 0.8394]], "relaxed_in": "r²SCAN+rVV10", "starting_structure": "a calculated one from the Open Quantum Materials Database"}, "values": {"plasma_frequency_eV": 1.82, "rms_fermi_velocity_1e5_m_per_s": 3.48, "resistivity_times_mean_free_path_1e-16_ohm_m2": 51.9, "lowest_plasma_frequency_eV": 0.03, "highest_plasma_frequency_eV": 2.23, "resistivity_times_mean_free_path_along_best_axis_1e-16_ohm_m2": 34.6, "resistivity_times_mean_free_path_along_worst_axis_1e-16_ohm_m2": null, "spin_polarisation_of_current_percent": 37}, "ground_state": {"method": "r²SCAN+rVV10", "program": "dft", "energy_above_hull_meV_per_atom": 88, "magnetic_order": "ferrimagnetic", "kind_of_order_is_decided_in_this_method": false}, "notes_on_the_results": {"notes": ["The plasma frequency is 2.23 eV in the ab plane and 0.03 along c, with a root mean square of 1.82.", "The resistivity times λ is 34.6 × 10⁻¹⁶ Ω m² in the ab plane and over 100000 along c, with a harmonic mean of 51.9. A product of over 999 isn't given as a value, since it is only rough, and the k-mesh's noise can make it far too low.", "The mean plasma frequency is 1.51 eV for the majority spin and 1.02 eV for the minority spin, which add in squares. In these sums the two spins have 0.14 and 0.10 states per eV and atom, with root-mean-square velocities of 3.76 and 3.03 × 10⁵ m/s. With one relaxation time, the current's spin polarisation is 37%, in favour of the majority spin.", "A plasma frequency under 0.2 eV may be mostly the k-mesh's noise.", "The remaining notes are on the crystal's structure and ground state.", "The magnetic order is undecided, since the lowest states are too close to rank with confidence."]}, "run_times": {"this_property": ["r²SCAN+rVV10 single point with band energies, 5 runs (6 atoms, 882 k-points, spin-polarised): from 16 s (bands at 69 k-points) to 50 s (bands at 320 k-points) on 16 vCPUs (Intel Xeon), summing to 2.9 min.", "BoltzTraP2, band interpolation and Boltzmann transport, 3 runs (6 atoms, 6 bands): from 4 s (69 irreducible k-points) to 5 s (204 irreducible k-points) on 4 vCPUs (AMD EPYC), summing to 13 s.", "Together these used 47 vCPU-minutes."]}}